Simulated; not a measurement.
{"formula": "MgZnTe2", "space_group": "I-42d", "property": "surface energy and band edges", "of": {"face": "(1 1 0)", "termination": "Te, with MgZn at 0.08 Å beneath it as cut"}, "method": {"name": "r²SCAN+rVV10 on a slab, with HSE06 for the band edges that are marked so", "program": "dft", "known_error": "In our tests on ten faces, ionisation energies were on average 0.4 eV off in HSE06 and 0.8 in r²SCAN, and up to 1.1 and 1.7 too low (MgO), and seven faces' affinities 0.3 and 0.4 eV off on average, and up to 0.9 and 1.2; the surface energy is untested."}, "notes": ["The cut breaks 3.6 Mg–Te (2.78 Å) and 3.6 Zn–Te (2.65 Å) bonds per nm², for the two new faces together.", "The slab is bare and stoichiometric. A learned potential (PET-OMat) chose its cut and starting positions, from which r²SCAN+rVV10 relaxed it, with its middle held. A reconstruction may have been missed.", "The remaining notes are on the crystal's structure and ground state.", "The gap in r²SCAN+rVV10 is typically 20 to 30% too narrow, by our tests.", "With spin–orbit coupling a gap in r²SCAN+rVV10 is usually too narrow, so it needn't be nearer the real one than the gap without."], "values": {"surface_energy_J_per_m2": 0.45, "ionisation_energy_eV": 5.75, "electron_affinity_eV": 3.31, "ionisation_energy_hse06_eV": 5.99, "electron_affinity_hse06_eV": 3.2, "gap_at_face_eV": 2.44, "tensile_surface_stress_averaged_over_directions_N_per_m": 0.3, "outer_atoms_move_out_from_slab_middle_A": {"Te": 0.18}}, "structure": {"cell": {"a": 6.289, "c": 12.42}, "sites": [["Mg", "4a", 0, 0, 0], ["Zn", "4b", 0, 0, 0.5], ["Te", "8d", 0.2686, 0.25, 0.125]], "relaxed_in": "r²SCAN+rVV10", "starting_structure": "a calculated one from the Alexandria database", "slab": {"atoms": 40, "thickness_A": 22.2, "surface_cell": {"a": 7.64, "b": 7.64, "gamma": 108.8}}}, "ground_state": {"method": "r²SCAN+rVV10", "program": "dft", "energy_above_hull_meV_per_atom": 16, "magnetic_order": "none"}, "notes_on_the_results": {"notes": ["The values leave out spin–orbit coupling, which takes the crystal's gap from 2.44 to 2.18 eV, and can move both band edges."]}, "run_times": {"this_property": ["The learned potential PET-OMat, first guess at the structure, which DFT may not use (8 atoms): 11 s on 4 vCPUs (Intel Xeon).", "The learned potential PET-OMat, screening and relaxations of candidate slabs, 3 runs (at most 128 atoms): from 39 s (1 face) to 9.1 min (13 faces) on 16 vCPUs, summing to 12 min.", "r²SCAN+rVV10 relaxation in a fixed cell, 6 runs (cell with vacuum): from 28 s (40 atoms, 3 k-points, 4 steps) to 3.1 min (48 atoms, 6 k-points, 16 steps) on 16 vCPUs (AMD EPYC), summing to 7.5 min.", "r²SCAN+rVV10 single point, 7 runs (cell with vacuum): from 19 s (24 atoms, 9 k-points) to 92 s (64 atoms, 8 k-points) on 16 vCPUs (AMD EPYC), summing to 5.4 min.", "r²SCAN+rVV10 single point, 5 runs: from 11 s (8 atoms, 54 k-points) to 32 s (40 atoms, 2 k-points, cell with vacuum) on 4 vCPUs (AMD EPYC), summing to 1.9 min.", "r²SCAN+rVV10 single point with band energies, 3 runs (cell with vacuum): from 83 s (40 atoms, 9 k-points, bands at 20 k-points) to 3.1 min (64 atoms, 8 k-points, bands at 14 k-points) on 16 vCPUs (AMD EPYC), summing to 7.0 min.", "r²SCAN+rVV10 single point with band energies, 2 runs (8 atoms, bands at 1 k-point): 8 s (32 k-points) and 9 s (75 k-points) on 4 vCPUs (AMD EPYC).", "HSE06 single point with band energies (8 atoms, 75 k-points, bands at 3 k-points): 29 s on 16 vCPUs (AMD EPYC).", "HSE06 single point, 2 runs (cell with vacuum): 8.2 min (24 atoms, 4 k-points) and 31 min (40 atoms, 2 k-points) on 16 vCPUs (AMD EPYC).", "HSE06 single point (48 atoms, 2 k-points, cell with vacuum): 11 min on 32 vCPUs (AMD EPYC).", "Together these used 25 vCPU-hours.", "These runs were for 3 cuts of its faces together."]}}